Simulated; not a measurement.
{"formula": "Mn3Sn(PO4)6", "space_group": "P1", "property": "band gap", "method": {"name": "HSE06, without phonons or spin–orbit coupling, but for the values that name the coupling", "program": "dft", "known_error": "In our tests on 44 magnetic insulators of 3d metals, HSE06 missed the measured gap, mostly an edge of absorption, by 0.7 eV on average, and was usually too wide."}, "notes": ["Whether the gap is direct is judged in the zone of the magnetic cell, which is twice as large as the crystal's primitive cell and folds its bands.", "HSE06 can hold up moments and open a false gap in a compound that is really a metal, as many with one d electron or a mixed valence are.", "That is with the moments along c, and is only an estimate, since a magnet's band edges may be other states in the two methods.", "The remaining notes are on the crystal's structure and ground state.", "r²SCAN+U can choose the wrong magnetic order, or give one to a crystal that really has none."], "caution": "Some of these results are doubtful; see the notes after them.", "values": {"band_gap_eV": 0.77, "gap_type": "indirect, but nearly direct", "least_direct_gap_eV": 0.79, "band_gap_with_spin_orbit_eV": 0.77, "sizes_of_the_largest_moments_within_atomic_spheres_μB": {"Mn": 2.58, "O": 0.21}}, "structure": {"cell": {"a": 8.186, "b": 8.209, "c": 8.637, "alpha": 61.69, "beta": 89.78, "gamma": 60.17}, "sites": [["Mn", "1a", 0, 0, 0], ["Mn", "1a", 0.2105, 0.577, 0.6297], ["Mn", "1a", 0.7126, 0.5916, 0.1074], ["Sn", "1a", 0.499, 0.018, 0.4697], ["P", "1a", 0.0955, 0.0883, 0.2974], ["P", "1a", 0.3173, 0.0859, 0.8084], ["P", "1a", 0.3974, 0.518, 0.3008], ["P", "1a", 0.6014, 0.503, 0.8111], ["P", "1a", 0.8303, 0.7826, 0.3029], ["P", "1a", 0.8966, 0.7922, 0.8056], ["O", "1a", 0.1029, 0.6681, 0.7878], ["O", "1a", 0.1143, 0.0637, 0.1301], ["O", "1a", 0.1531, 0.8698, 0.4726], ["O", "1a", 0.1675, 0.0214, 0.8473], ["O", "1a", 0.2029, 0.6993, 0.139], ["O", "1a", 0.2309, 0.1589, 0.3113], ["O", "1a", 0.2427, 0.3028, 0.7987], ["O", "1a", 0.3434, 0.1123, 0.6268], ["O", "1a", 0.36, 0.4883, 0.4824], ["O", "1a", 0.4576, 0.4433, 0.7907], ["O", "1a", 0.4735, 0.3077, 0.3016], ["O", "1a", 0.5144, 0.9013, 0.9676], ["O", "1a", 0.5446, 0.5864, 0.265], ["O", "1a", 0.5571, 0.7098, 0.635], ["O", "1a", 0.5862, 0.5347, 0.9748], ["O", "1a", 0.621, 0.9047, 0.3115], ["O", "1a", 0.7434, 0.9384, 0.6188], ["O", "1a", 0.8132, 0.3119, 0.8502], ["O", "1a", 0.8517, 0.9687, 0.1577], ["O", "1a", 0.8601, 0.6176, 0.2502], ["O", "1a", 0.8662, 0.6125, 0.9488], ["O", "1a", 0.8772, 0.9496, 0.8629], ["O", "1a", 0.8811, 0.2727, 0.2607], ["O", "1a", 0.9814, 0.6494, 0.4913]], "relaxed_in": "r²SCAN+U (U = 1.7 eV on Mn)", "starting_structure": "a calculated one from the Materials Project"}, "ground_state": {"method": "r²SCAN+U", "program": "dft", "energy_above_hull_meV_per_atom": 87, "band_gap_eV": 0.16, "band_gap_with_spin_orbit_eV": 0.16, "magnetic_order": "antiferromagnetic", "kind_of_order_is_decided_in_this_method": false}, "notes_on_the_results": {"notes": ["HSE06's state is the lower of two that were found with the d or f orbitals filled differently, by 7 meV per atom.", "Spin–orbit coupling doesn't change the gap in r²SCAN+U on this structure, and so is taken not to change HSE06's.", "The coupling changes the ground state's gap by at most a third, and on average narrows its direct gaps by under a third of the least one, so the bands are taken not to be inverted by it.", "The remaining notes are on the crystal's structure and ground state.", "The crystal's relaxation began in space group R3 with 34 atoms in the primitive cell, and didn't keep that symmetry.", "The magnetic order is undecided, since the lowest states are too close to rank with confidence.", "Against the structure on which the magnetic orders were first compared, the lowest one's relaxation shifts atoms by up to 0.20 Å.", "The magnetic order is in doubt, since the runs that ranked the orders may have filled the orbitals differently.", "The ground state's band edges weren't searched for again with spin–orbit coupling, so its gap with that may be too wide."]}, "run_times": {"this_property": ["HSE06 single point with band energies, 3 runs (68 atoms, 8 k-points, spin-polarised): from 4.4 min to 7.4 min (both of those: bands at 6 k-points) on 32 vCPUs (Intel Xeon), summing to 17 min.", "PBEsol+U single point, 6 runs (68 atoms, 4 k-points, spin-polarised): 9 to 15 s each on 16 vCPUs, summing to 74 s.", "PBEsol+U search for the lowest filling of the orbitals (68 atoms, 4 k-points, spin-polarised, light settings): 61 s on 16 vCPUs (AMD EPYC).", "Together these used 9.7 vCPU-hours."]}}